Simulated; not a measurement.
{"subject": "GaAs with Ca on 1.56% of the Ga sites (3.4×10²⁰ cm⁻³)", "series": ["Dopants on 1.56% of the Ga sites of GaAs (3.4×10²⁰ cm⁻³)", "Ca on Ga in GaAs"], "host": {"name": "GaAs", "space_group": "F-43m", "conventional_vectors_ang": {"a": [5.668, 0.0, 0.0], "b": [0.0, 5.668, 0.0], "c": [0.0, 0.0, 5.668]}, "about": "Its lattice was relaxed beforehand in our DFT code, with r²SCAN.", "conduction_edge_at": "Γ", "valence_edge_at": "Γ"}, "cell": {"about": "One neutral dopant in a periodic cell with the undoped lattice, so the dopants form an ordered array, all of them substitutional, with no pairs, clusters or compensating defects. It doesn't show whether so much can be dissolved, or how much of it would be active in a real sample. In particular, one neutral dopant can't form a negative DX centre by taking another's electron.", "formula": "Ga63As64Ca", "nearest_dopants_apart_ang": 16.0, "vectors_ang": [[0.0, 11.336, 11.336], [11.336, 0.0, 11.336], [11.336, 11.336, 0.0]]}, "structure": {"method": "r²SCAN in VASP 6.6.1 (our patched build), on a k-mesh of 3×3×3, through Γ, with our own optimiser. PBEsol first relaxed 6 starts with no symmetry in a cell of 64 atoms: the dopant on its site, with its neighbours moved out or in, with a bond broken in either of two ways, and shaken. r²SCAN then relaxed the lowest few there, each with the symmetry that it nearly had, and the best once more with no symmetry and a bond stretched. The lowest, and up to three others that might be lower at this concentration, were then relaxed in this cell. A form with less symmetry is taken only if it's lower by about 0.03 eV. In r²SCAN, a dopant whose valence differs from the replaced atom's began with a moment, and unless one is given lost it, or was lower without it. A hybrid's own relaxation, which wasn't run, might trap a carrier that this leaves free.", "site": "Ga site, beside 4 As", "point_group": "-43m", "keeps_the_site's_symmetry": true, "dopant's_move_ang": 0.0, "bonds_ang": ["As 2.724", "As 2.724", "As 2.724", "As 2.724"], "the_replaced_atom's_bonds_ang": ["As 2.454", "As 2.454", "As 2.454", "As 2.454"], "atoms_near_the_dopant_ang": ["Ca 0.000 0.000 0.000", "As 1.573 -1.573 -1.573", "As -1.573 -1.573 1.573", "As 1.573 1.573 1.573", "As -1.573 1.573 -1.573", "Ga 2.868 2.868 0.020", "Ga -2.868 -2.868 0.020", "Ga 2.868 0.020 2.868", "Ga -0.020 -2.868 2.868", "Ga -2.868 0.020 -2.868", "Ga -0.020 2.868 -2.868", "Ga 0.020 2.868 2.868", "Ga -2.868 -0.020 2.868", "Ga -2.868 2.868 -0.020", "Ga 0.020 -2.868 -2.868", "Ga 2.868 -0.020 -2.868", "Ga 2.868 -2.868 -0.020"]}, "lattice_strain": {"method": "r²SCAN in VASP 6.6.1 (our patched build): the doped cell's stress, less the undoped cell's and corrected for the plane waves' cutoff and the forces left on its atoms, over the host's stiffness. This is the strain that would free the cell, to first order, averaged over the dopant's orientations. It includes the free carriers' own effect. The bands below are at the undoped lattice, and the gap's further change is the undoped host's under this strain, in r²SCAN.", "known_error": "Against measured lattices, for 17 dopants in Si, Ge, diamond, GaAs, GaSb and two oxides, the median error in the strain over the dopants' density was 0.25 Å³, or 9%, with every sign right, which passed our check. In those oxides, Nb's in SrTiO₃ was 1% too large, and Sn's in In₂O₃ 37% too small. It has no layered host.", "mean_linear_strain_percent": 0.251, "linear_strain_over_the_dopants'_density_ang3": 7.32, "gap's_further_change_eV": -0.06}, "bands": {"method": "Each method is a self-consistent run in VASP 6.6.1 (our patched build) on the structure above, with a Gaussian smearing of 0.08 eV and no spin–orbit coupling. Our own script unfolds its orbitals by projecting them on the host's Bloch states. A doped cell's band edge is where most of the weight of the host's edge state has gone, so the dopant's own states may lie in the gap beyond it. Where the dopant splits degenerate states, an edge or valley is the mean of those that fold onto one k-point of the cell. Changes are from the same cell with no dopant, and an edge's own shift is against the mean potential at the cores of the host's atoms beyond the dopant's neighbours. A share on an atom is that of the weight within all the atoms' spheres. Carriers count as free where over half of their orbital (or 35%, if that gives a whole number of them) lies on the host's few states nearest the edge, or nearly all on its nearest dozen, and the edge itself holds some. Two filled orbitals that share one such state evenly count as one. The plane waves reach 430 eV, with the PAW files As_GW, Ca_sv and Ga_d_GW. The undoped host's Fermi surface for that many carriers comes from fine k-meshes of its primitive cell, in the same method, at 0 K, and gives the rigid bands' values. The unfolded band's shift and slope at 4 pairs of k-points then give the values with the dopant, and those with the same carriers in a uniform background in its place. Those points lie away from the array's Bragg planes, on HSE06's surface for the nearest of 0.5, 1, 2 or 3 carriers in the cell. An ordered array also slows an orbital just by mixing in the host's states that it folds nearby, as a random alloy wouldn't. So the slope is divided by that which the same mixture of up to 14 of the nearest would have in the rigid bands. The Fermi level and the edges keep the array's repulsion between those states, except among nearly level ones, whose mean is taken. The optical mass is ne²/ε₀ωp², with ωp unscreened, so a measured plasma edge lies lower by about √ε∞. It has no enhancement by phonons. None of these functionals has the carriers' dynamical screening, which narrows a real doped crystal's gap, and only the hybrid has part of their exchange. The absorption edge is the lowest vertical transition that the carriers don't block, whether or not it's allowed, with no excitons or band tails. The band that holds no carriers is taken to shift as its edge does.", "known_error": "The masses missed our check against measured plasma energies: for 10 pairs of host and dopant, HSE06's median error was 32%, and the meta-GGAs' 19 to 34%. In HSE06, Mo in In₂O₃ got no mass, and counts as a miss. P in Ge was within 1%, Sn in In₂O₃ about 10% too light, C in GaAs 45% too heavy, and Nb in SrTiO₃ 65% too light. Two labs' masses for Al in ZnO themselves differ by a factor of 1.8. The rise of the absorption edge, or of the Fermi level over the valence edge, missed our check: for 10 donors in oxides and GaN, HSE06's was always above the measured one, by a median of 0.24 eV, or 82%, and the meta-GGAs' by 0.23 to 0.29 eV. It had the right order in 39 of the 41 pairs of one lab's samples that differ by over 0.05 eV. The gap's narrowing by carriers missed our check: for Si in β-Ga₂O₃ and Zn in GaAs, HSE06 gave only about 12% of that inferred from measurements, and the meta-GGAs about 5%. In our tests on F in ZnO and Al in Si, a cutoff of 620 eV with finer grids moved the meta-GGAs' change of gap, Fermi level and mass by at most 1%. For Al in 54 atoms of Si, a finer k-mesh moved HSE06's by 3%, 1% and under 1%. The array's shape matters. For 147 dopants in two shapes of cell, scaled to one concentration, r²SCAN's change of gap differed by a median of 0.012 eV (28% of it), and for one in ten by over 0.04 eV, or more than its own size. Between two shapes of cell, for 120 donors and acceptors in r²SCAN, the dopant's effect on the Fermi level differed by a median of 0.006 eV (2% of its depth), and for one in ten by over 0.04 eV (9%). Its effect on the mass differed by under 4% of the mass for nine in ten. ", "r²SCAN, a meta-GGA": {"k_mesh": "3×3×3, through Γ", "spin": "It was started with a moment, and lost it.", "outcome": "Each dopant gives 1 free hole to the host's valence band, or 3.4×10²⁰ cm⁻³.", "gap_change_eV": -0.014, "conduction_edge": {"shift_eV": 0.029, "weight_kept_percent": 95, "on_the_dopant_percent": 0.0}, "valence_edge": {"shift_eV": 0.042, "weight_kept_percent": 90, "on_the_dopant_percent": 2.1, "split_between": [{"shift_eV": -0.335, "weight_percent": 8}, {"shift_eV": 0.042, "weight_percent": 90}]}, "next_valleys": [{"band": "conduction", "at": "L", "from_the_edge_when_undoped_eV": 0.41, "change_eV": 0.0}], "free_holes": {"with_the_dopant": {"fermi_level_below_the_valence_edge_eV": 0.106, "fermi_level_below_the_conduction_edge_eV": 1.018, "optical_mass_in_electron_masses": 0.53, "unscreened_plasma_energy_eV": 0.945}, "undoped_in_a_uniform_background": {"gap_change_eV": 0.003, "fermi_level_below_the_valence_edge_eV": 0.143, "absorption_edge's_rise_eV": 0.265, "optical_mass_in_electron_masses": 0.388, "unscreened_plasma_energy_eV": 1.1}, "undoped_with_rigid_bands": {"fermi_level_below_the_valence_edge_eV": 0.143, "absorption_edge's_rise_eV": 0.263, "optical_mass_in_electron_masses": 0.387, "unscreened_plasma_energy_eV": 1.11, "states_at_the_fermi_level_per_eV_cm3": 3.7e+21}, "rigid_bands'_change_with_spin_orbit_coupling": {"fermi_level's_depth_eV": 0.086, "optical_mass_percent": 25}}, "band_at_the_fermi_surface": {"slope_over_the_undoped_band's": 0.73, "at_each_pair_of_k_points": [0.73, 0.73, 0.73, 0.73], "with_only_the_seven_nearest_put_down_to_the_array": 0.73, "with_the_array's_own_slowing": 0.66, "weight_kept_percent": 72, "on_the_dopant_percent": 3.3, "mostly_in_its_shell": "d", "on_the_replaced_atom_when_undoped_percent": 0.4}}, "TASK, a meta-GGA made for band gaps": {"k_mesh": "3×3×3, through Γ", "spin": "It was started with a moment, and lost it.", "outcome": "Each dopant gives 1 free hole to the host's valence band, or 3.4×10²⁰ cm⁻³.", "gap_change_eV": -0.023, "conduction_edge": {"shift_eV": 0.023, "weight_kept_percent": 95, "on_the_dopant_percent": 0.0}, "valence_edge": {"shift_eV": 0.046, "weight_kept_percent": 90, "on_the_dopant_percent": 1.9, "split_between": [{"shift_eV": -0.353, "weight_percent": 8}, {"shift_eV": 0.046, "weight_percent": 90}]}, "next_valleys": [{"band": "conduction", "at": "L", "from_the_edge_when_undoped_eV": 0.338, "change_eV": 0.003}], "free_holes": {"with_the_dopant": {"fermi_level_below_the_valence_edge_eV": 0.112, "fermi_level_below_the_conduction_edge_eV": 1.632, "optical_mass_in_electron_masses": 0.52, "unscreened_plasma_energy_eV": 0.954}, "undoped_in_a_uniform_background": {"gap_change_eV": 0.004, "fermi_level_below_the_valence_edge_eV": 0.151, "absorption_edge's_rise_eV": 0.267, "optical_mass_in_electron_masses": 0.378, "unscreened_plasma_energy_eV": 1.12}, "undoped_with_rigid_bands": {"fermi_level_below_the_valence_edge_eV": 0.151, "absorption_edge's_rise_eV": 0.263, "optical_mass_in_electron_masses": 0.377, "unscreened_plasma_energy_eV": 1.12, "states_at_the_fermi_level_per_eV_cm3": 3.5e+21}}, "band_at_the_fermi_surface": {"slope_over_the_undoped_band's": 0.73, "at_each_pair_of_k_points": [0.73, 0.72, 0.73, 0.73], "with_only_the_seven_nearest_put_down_to_the_array": 0.72, "with_the_array's_own_slowing": 0.66, "weight_kept_percent": 72, "on_the_dopant_percent": 3.1, "mostly_in_its_shell": "d", "on_the_replaced_atom_when_undoped_percent": 0.4}}, "LAK, a meta-GGA made for gaps and bonding": {"k_mesh": "3×3×3, through Γ", "spin": "It was started with a moment, and lost it.", "outcome": "Each dopant gives 1 free hole to the host's valence band, or 3.4×10²⁰ cm⁻³.", "gap_change_eV": -0.027, "conduction_edge": {"shift_eV": 0.021, "weight_kept_percent": 94, "on_the_dopant_percent": 0.0}, "valence_edge": {"shift_eV": 0.048, "weight_kept_percent": 89, "on_the_dopant_percent": 2.2, "split_between": [{"shift_eV": -0.323, "weight_percent": 9}, {"shift_eV": 0.048, "weight_percent": 89}]}, "next_valleys": [{"band": "conduction", "at": "L", "from_the_edge_when_undoped_eV": 0.271, "change_eV": 0.006}], "free_holes": {"with_the_dopant": {"fermi_level_below_the_valence_edge_eV": 0.102, "fermi_level_below_the_conduction_edge_eV": 1.491, "optical_mass_in_electron_masses": 0.565, "unscreened_plasma_energy_eV": 0.915}, "undoped_in_a_uniform_background": {"gap_change_eV": 0.0, "fermi_level_below_the_valence_edge_eV": 0.141, "absorption_edge's_rise_eV": 0.252, "optical_mass_in_electron_masses": 0.403, "unscreened_plasma_energy_eV": 1.08}, "undoped_with_rigid_bands": {"fermi_level_below_the_valence_edge_eV": 0.141, "absorption_edge's_rise_eV": 0.252, "optical_mass_in_electron_masses": 0.402, "unscreened_plasma_energy_eV": 1.08, "states_at_the_fermi_level_per_eV_cm3": 3.7e+21}}, "band_at_the_fermi_surface": {"slope_over_the_undoped_band's": 0.71, "at_each_pair_of_k_points": [0.71, 0.71, 0.71, 0.71], "with_only_the_seven_nearest_put_down_to_the_array": 0.71, "with_the_array's_own_slowing": 0.64, "weight_kept_percent": 69, "on_the_dopant_percent": 3.5, "mostly_in_its_shell": "d", "on_the_replaced_atom_when_undoped_percent": 0.4}, "notes": ["The mass with the dopant is rough, and may change much with the cell, since the band keeps only 69% of its weight at the sampled k-points."]}, "no_result": {"HSE06": "It wasn't run in this cell."}}, "run_times": ["PBEsol relaxation of a doped cell in VASP, 6 runs (64 atoms): 260 to 749 s each on 8 vCPUs (AMD EPYC, Intel Xeon).", "r²SCAN relaxation of a doped cell in VASP, 6 runs (64 to 128 atoms): 2,586 to 7,756 s each on 32 vCPUs (AMD EPYC).", "r²SCAN bands of the doped cell in VASP, 2 runs (128 atoms): 5,165 to 9,085 s each on 32 vCPUs (AMD EPYC).", "r²SCAN bands of the undoped cell in VASP (128 atoms): 3,652 s on 32 vCPUs (AMD EPYC).", "r²SCAN bands of the undoped cell with carriers in a uniform background in VASP (128 atoms): 3,106 s on 32 vCPUs (AMD EPYC).", "TASK bands of the doped cell in VASP (128 atoms): 10,011 s on 32 vCPUs (AMD EPYC).", "TASK bands of the undoped cell in VASP (128 atoms): 3,306 s on 32 vCPUs (Intel Xeon).", "TASK bands of the undoped cell with carriers in a uniform background in VASP (128 atoms): 3,609 s on 32 vCPUs (AMD EPYC).", "LAK bands of the doped cell in VASP (128 atoms): 10,718 s on 32 vCPUs (AMD EPYC).", "LAK bands of the undoped cell in VASP (128 atoms): 3,449 s on 32 vCPUs (AMD EPYC).", "LAK bands of the undoped cell with carriers in a uniform background in VASP (128 atoms): 2,603 s on 32 vCPUs (AMD EPYC).", "r²SCAN stress of the doped cell in VASP (128 atoms): 5,300 s on 32 vCPUs (Intel Xeon).", "r²SCAN stress of the undoped cell in VASP (128 atoms): 3,345 s on 32 vCPUs (AMD EPYC)."]}